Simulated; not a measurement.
{"formula": "Mg2Ge", "space_group": "Fm-3m", "property": "the electronic and static permittivities, Born charges and optical vibrations at Γ", "method": {"name": "the dielectric response, starting from the crystal as relaxed in r²SCANh", "program": "our DFT code", "as_run": ["Our DFT code calculated the response to a field and the vibrations at Γ by perturbation theory in r²SCANh, for the relaxed crystal."], "in_general": "Perturbation theory gives the electronic permittivity and, except in most magnets, the Born charges. Where it can't take the ground state's functional, another stands in. Harmonic vibrations give the ions' part. Against measurements, r²SCAN's electronic permittivity was typically 5% off (HSE06's 2%), at worst 31% high or 66% low, and the top frequency 3%. Across 120 crystals, r²SCAN's static permittivity was typically 4% off below 20, and 21% above. Our DFT code gives the electrons' response and force constants. A repeat uses VASP. Our own scripts take slopes where runs give only forces or Berry phases, impose symmetry and sum rules, find the modes, and apply Gonze and Lee's formulas."}, "notes": ["Our DFT code calculated the response to a field and the vibrations at Γ by perturbation theory in r²SCANh, for the relaxed crystal."], "caution": "Some of these results are doubtful; see the notes after them.", "structure": {"cell": {"a": 6.356}, "sites": [["Mg", "8c", 0.25, 0.25, 0.25], ["Ge", "4a", 0, 0, 0]], "relaxed_in": "r²SCANh", "starting_structure": "a measured one from the Crystallography Open Database"}, "values": {"electronic_permittivity": null, "static_permittivity": null, "refractive_index": null, "birefringence": null, "lowest_optical_vibration_at_Γ_in_cm⁻¹": null, "highest_vibration_at_Γ_without_the_longitudinal_shift_in_cm⁻¹": null, "highest_vibration_at_Γ_with_the_longitudinal_shift_in_cm⁻¹": null}, "notes_on_the_results": {"notes": ["This tool's values are printed only as calculated, and are too unsure to count as results. The response to a field didn't converge with the k-points of our usual mesh, nor with those of a finer one.", "Electronic permittivity ε∞, with the ions held: 11.84. Well below the gap and above the vibrations, the mean gives a refractive index of 3.441.", "Born charges in e, as means over directions: Mg +1.75, Ge −3.49.", "Static permittivity, with the ions free and the cell held: 18.3. The ions' part comes from the vibration at 223 cm⁻¹, whose kinetic energy is 60% Mg and 40% Ge.", "Optical vibrations at Γ, without the longitudinal shift, in cm⁻¹: 223* (×3), 265 (×3). Those marked * are infrared-active. The lowest one's kinetic energy is 60% Mg and 40% Ge, and the highest one's 100% Mg. With the field that a long polar wave brings, the highest frequency in any direction is 277 cm⁻¹, and that vibration's kinetic energy is 60% Mg and 40% Ge."], "on_the_method": {"caveats": ["This tool's values are printed only as calculated, and are too unsure to count as results."]}}, "run_times": {"this_calculation": ["Our DFT code, r²SCANh DFPT Γ-point phonons with their ground state (3 atoms, 6×6×6 k-mesh): 44 s on 16 vCPUs (Intel Xeon).", "Our DFT code, r²SCANh single point (3 atoms, 4×4×4 k-mesh): 3 s on 16 vCPUs (Intel Xeon).", "Our DFT code, r²SCANh DFPT permittivity and Born charges with their ground state, 2 runs (3 atoms): 37 s (4×4×4 k-mesh) and 2.1 min (7×7×7 k-mesh) on 16 vCPUs (Intel Xeon).", "Our DFT code, r²SCAN DFPT permittivity and Born charges with their ground state, 2 runs (3 atoms): 22 s (7×7×7 k-mesh) and 2.6 min (6×6×6 k-mesh, 8×8×8 k-mesh for the field's response in a reduced basis, 10×10×10 k-mesh for the sum of the electric susceptibility) on 4 vCPUs (Intel Xeon).", "Together these used 68 vCPU-minutes."]}}